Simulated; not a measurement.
{"formula": "YHgTl", "space_group": "P-3m1", "property": "Bader charges", "method": {"name": "r²SCAN, with Bader's analysis of the density", "program": "our DFT code", "known_error": "In our tests on over 100 crystals, our DFT code's and VASP's mean charges of an element differed by 0.01 e in the median, and by about 0.3 e at most, in perchlorates, where our DFT code's match a calculation with all the electrons."}, "notes": ["A Bader charge is not an oxidation state: in a salt it's usually smaller, and in an alloy it also counts how the atoms share the space.", "Our own script averages the atoms' charges, and gives any maximum of the density on a bond between two like atoms of a non-metal or metalloid to those atoms.", "Electrons between the atoms, as in an electride, count as an atom's unless the density has a maximum there.", "The values leave out spin–orbit coupling."], "structure": {"cell": {"a": 4.831, "c": 7.65}, "sites": [["Y", "2c", 0, 0, 0.2321], ["Hg", "2d", "1/3", "2/3", 0.0265], ["Tl", "2d", "1/3", "2/3", 0.433]], "relaxed_in": "r²SCAN", "starting_structure": "a calculated one, made by putting other elements into a structure from the Materials Project or the Crystallography Open Database and relaxing it with the learned potential PET-OMat"}, "values": {"mean_charges_e": {"Y": 1.65, "Hg": -0.88, "Tl": -0.78}, "mean_basin_volumes_Å3": {"Y": 18.0, "Hg": 27.9, "Tl": 31.5}}, "ground_state": {"method": "r²SCAN", "program": "our DFT code", "energy_above_hull_meV_per_atom": 14, "magnetic_order": "none"}, "run_times": {"this_property": ["Our DFT code, r²SCAN single point with Bader charges (6 atoms, 700 k-points): 9 s on 4 vCPUs (AMD EPYC)."]}}